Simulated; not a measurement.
{"series": "the O vacancy in a stack of HfO₂/SiO₂ on Si(001), by its depth at interface 3, the second interface of SiO₂ with HfO₂", "what_changes": "its depth, and with it the local bonds and strain, and the potential of any built-in field, which in a glass is an accident of this small cell", "about": "These values are gathered from the members' own records, and the series may have further members that aren't given here. A pair of members is compared in the methods that have both. The methods disagree on it if two put it in opposite orders, each by more than any stated margin, and it's otherwise too close to tell if one is within that margin. Signs are counted likewise. A percentage is null where the mean size is within the margin. Agreement between methods doesn't show that they're right.", "quantities": [{"quantity": "the level +2/+1, in eV over the valence edge of Si"}, {"quantity": "the level +2/0, in eV over the valence edge of Si"}, {"quantity": "the level +1/0, in eV over the valence edge of Si"}, {"quantity": "the formation energy of charge +2, in eV, with atoms exchanged with their elements and the Fermi level at the valence edge of Si"}, {"quantity": "the formation energy of charge +1, in eV, with atoms exchanged with their elements and the Fermi level at the valence edge of Si"}, {"quantity": "the formation energy of charge 0, in eV, with atoms exchanged with their elements", "methods_and_checks": ["Plane-wave PAW DFT, with waves that fade out about a cutoff of 510 eV and end at 561, the one k-point (¼, ¼, ¼) and 0.01 eV of Gaussian smearing. The meta-GGA r²SCAN and the screened hybrid HSE06 each relaxed all the atoms, at a fixed lattice. Each cell is a periodic stack of 200 to 350 atoms or so, and a charge's images are corrected for in a model of layered dielectrics. Each charge has the lowest form that a search found near that site with the charge kept at the defect. Where a level lies outside the stack's gap, one of its charges is only metastable, and may lie several eV over a form that gives its carrier to the bands. A layer's band edges are calculated apart, in the same functional on a k-mesh, and lined up by the potential at its inner atoms. They are the bulk material's, and lack a thin layer's confinement, though a monolayer's are those of the lone sheet. A crystal's have r²SCAN's shift from spin–orbit coupling, which nothing else has, and a glass's lie in the tails of its bands. Against 10 measured levels of dangling bonds at Si and SiC under SiO₂, HSE06 was 0.58 eV off on average (28% of the gap). That failed our check, as it did no better between like cases than predicting no change. On Si its +1/0 levels were on average 0.31 eV too low (28%), and its 0/−1 levels 0.13 eV too high (12%). On SiC those of a C adatom over a second-layer C, which may not be the measured centre, were 2.01 eV too high (62%). Against 46 measured levels of main-group defects in bulk crystals, placed in the middle of such stacks' channels, HSE06 gave a value for 43, and was 0.13 eV off on average (7% of the gap). That missed our marks, but beat predicting no change between like cases. Against 24 measured levels of transition metals placed likewise, HSE06 was 0.18 eV off on average (13% of the gap). That passed our check. Against 9 measured levels in insulators, which are less surely assigned, HSE06 gave a value for 7, and was 0.54 eV off on average (8% of the insulator's calculated gap), mostly too low. That missed our marks, but beat predicting no change between like cases. Against 36 measured valence offsets at insulators, HSE06 was 0.73 eV off on average (36% of their size), mostly too low. That missed our marks, but beat predicting no change between like cases. HSE06's isotropic hyperfine couplings were a median of 22% from 9 measured ones. That missed our marks, but beat predicting no change between like cases. No vacancy was annealed. An ionic glass can close up around an ionised one, so charge +2 may reach lower forms, which would raise its levels. In two bulk cells of amorphous IGZO, anneals gained 0.5 to 0.9 eV, though much of that may have been the glass's own ageing."], "members": [{"member": "4.6 Å into the amorphous HfO₂ from interface 3, the second interface of SiO₂ with HfO₂ (at O193, which was bonded to three Hf)", "note": "In HSE06 these atoms have left their sites in the clean stack, by up to 2.1 Å: in charge +2, Hf204. The energies and levels of such a charge include that rearrangement. In HSE06's charge +2 the stack has rebonded well beyond the defect, and an atom over 5 Å away has moved by over 1 Å. Its energy and levels include that rearrangement. In HSE06's charge +2 the atoms that have moved or rebonded reach nearly or right across the cell, so that form may need its own periodic images. A cell of twice the area gave no check of it.", "HSE06": 6.41, "HISS": 6.78, "r²SCAN": 6.68}, {"member": "3.6 Å into the amorphous HfO₂ from interface 3, the second interface of SiO₂ with HfO₂ (at O247, which was bonded to three Hf)", "note": "In HSE06's charge +2 the atoms that have moved or rebonded reach nearly or right across the cell, so that form may need its own periodic images. A cell of twice the area gave no check of it.", "HSE06": 6.31, "HISS": 6.69, "r²SCAN": 6.57}, {"member": "2.8 Å into the amorphous HfO₂ from interface 3, the second interface of SiO₂ with HfO₂ (at O146, which was bonded to four Hf)", "note": "In HSE06's charge +2 every held start rebonded, so that the defect left the site at which it was made, or spread into the glass. A level to a charge that stayed includes that rearrangement, which needn't be undone when the carrier returns. In r²SCAN charge +1 lies 0.26 eV lower, by its relaxation alone, once the defect has moved to a site nearby, which isn't counted here.", "HSE06": 6.23, "HISS": 6.66, "r²SCAN": 6.5}, {"member": "1.8 Å into the amorphous HfO₂ from interface 3, the second interface of SiO₂ with HfO₂ (at O226, which was bonded to three Hf)", "HSE06": 6.66, "HISS": 7.0, "r²SCAN": 6.9}, {"member": "0.9 Å into the amorphous HfO₂ from interface 3, the second interface of SiO₂ with HfO₂ (at O159, which was bonded to two Hf and one Si)", "note": "In HSE06's charge +2 the stack has rebonded well beyond the defect, and an atom over 5 Å away has moved by over 1 Å. Its energy and levels include that rearrangement. In HSE06's charge +2 the defect's rebonding has left Si2 short of a bond, about 8 Å away and 0.8 Å into the Si from interface 4, the lower (001) face of Si under SiO₂. A carrier on such an atom counts as staying at the defect, but the place given doesn't follow it there.", "HSE06": 5.99, "HISS": 6.47, "r²SCAN": 6.22}, {"member": "0.1 Å into the amorphous HfO₂ from interface 3, the second interface of SiO₂ with HfO₂ (at O235, which was bonded to two Hf and one Si)", "HSE06": 5.46, "HISS": 5.92, "r²SCAN": 5.68}, {"member": "0.1 Å into the amorphous SiO₂ from interface 3, the second interface of SiO₂ with HfO₂ (at O184, which was bonded to three Hf)", "HSE06": 5.98, "HISS": 6.35, "r²SCAN": 6.23}, {"member": "0.4 Å into the amorphous SiO₂ from interface 3, the second interface of SiO₂ with HfO₂ (at O186, which was bonded to two Hf and one Si)", "note": "A cell of twice the area moves HSE06's energy of charge +2 by -0.17 eV, so the values aren't converged to better than that.", "HSE06": 5.46, "HISS": 5.89, "r²SCAN": 5.68}, {"member": "0.8 Å into the amorphous SiO₂ from interface 3, the second interface of SiO₂ with HfO₂ (at O145, which was bonded to two Hf and one Si)", "note": "In HSE06's charge 0 a neighbouring O has moved into the vacant site and left its own, which makes another defect. So a level between such a charge and another joins two different defects. A cell of twice the area moves HSE06's energy of charge +2 by -0.23 eV and 0 by -0.19 eV, so the values aren't converged to better than that.", "HSE06": 5.2, "HISS": 5.59, "r²SCAN": 5.42}, {"member": "1.7 Å into the amorphous SiO₂ from interface 3, the second interface of SiO₂ with HfO₂ (at O209, which was bonded to two Si)", "note": "A cell of twice the area moves HSE06's energy of charge +2 by +0.16 eV, so the values aren't converged to better than that.", "HSE06": 5.75, "HISS": 6.2, "r²SCAN": 5.91}, {"member": "2.3 Å into the amorphous SiO₂ from interface 3, the second interface of SiO₂ with HfO₂ (at O223, which was bonded to two Si)", "note": "In HSE06's charge +2 the stack has rebonded well beyond the defect, and an atom over 5 Å away has moved by over 1 Å. Its energy and levels include that rearrangement. In a cell of twice the area, charge +1 relaxed to other bonds, which is part of its change there. In HSE06's charge +2 the atoms that have moved or rebonded reach nearly or right across the cell, so that form may need its own periodic images. A cell of twice the area gave no check of it.", "HSE06": 5.68, "HISS": 6.08, "r²SCAN": 5.86}, {"member": "2.6 Å into the amorphous SiO₂ from interface 3, the second interface of SiO₂ with HfO₂ (at O155, which was bonded to one Hf and one Si)", "note": "In charge +2 the atoms ended in different forms in HSE06 and r²SCAN, so part of their difference is one of structure.", "HSE06": 6.26, "HISS": 6.67, "r²SCAN": 6.45}], "agreement": {"margin": 0.05, "all methods": {"on_each_member's_sign": {"agree": 12, "disagree": 0}, "on_each_pair's_order": {"agree": 60, "disagree": 0, "too_close_to_tell": 6}}, "HISS against HSE06": {"on_each_member's_sign": {"agree": 12, "disagree": 0}, "on_each_pair's_order": {"agree": 61, "disagree": 0, "too_close_to_tell": 5}, "mean_difference": 0.409, "mean_absolute_difference_as_percent_of_the_mean_size": 6.9, "mean_absolute_difference_in_changes_between_members_as_percent_of_their_mean_size": 9.4}, "r²SCAN against HSE06": {"on_each_member's_sign": {"agree": 12, "disagree": 0}, "on_each_pair's_order": {"agree": 61, "disagree": 0, "too_close_to_tell": 5}, "mean_difference": 0.226, "mean_absolute_difference_as_percent_of_the_mean_size": 3.8, "mean_absolute_difference_in_changes_between_members_as_percent_of_their_mean_size": 7.8}}}]}